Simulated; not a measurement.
{"formula": "Y2Cr2Ge2C", "space_group": "C2/m", "property": "electric field gradients and quadrupole couplings", "method": {"name": "r²SCAN", "program": "dft", "known_error": "In our tests on 74 crystals, none a known magnet or with a U, 83 quadrupole couplings lay typically 10% from the measured ones, but small ones can be far off, and in four salts with nearly degenerate d orbitals Fe's Mössbauer splittings were mostly 1.6 to 3 times too large."}, "notes": ["The gradients are for atoms at rest. Vzz is the tensor's principal value of largest size. A coupling is the size of eQVzz/h, for the isotope's tabulated quadrupole moment Q (Stone, IAEA, INDC(NDS)-0833, 2021).", "The gradients are those of the magnetic state, whose order, uneven filling of the orbitals or slight distortion can give a site a gradient or an asymmetry that the structure's symmetry forbids. Where it makes a site's atoms differ, the largest is given. An NQR line leaves out the hyperfine field of that order, which would split it.", "The remaining notes are on the crystal's structure and ground state.", "r²SCAN can give a metal moments that are too large, or that the real one lacks, and can choose the wrong order."], "caution": "Some of these results are doubtful; see the notes after them.", "structure": {"cell": {"a": 10.798, "b": 3.941, "c": 7.026, "beta": 125.62}, "sites": [["Y", "4i", 0.4347, 0, 0.7101], ["Cr", "4i", 0.2009, 0, 0.0771], ["Ge", "4i", 0.1446, 0, 0.6732], ["C", "2a", 0, 0, 0]], "relaxed_in": "r²SCAN", "starting_structure": "a calculated one from the Alexandria database"}, "values": {"sites": {"Y": {"Vzz_1e21_V_per_m2": 1.47, "asymmetry": 0.98}, "Cr": {"Vzz_1e21_V_per_m2": -3.05, "asymmetry": 0.39, "Vzz_axis": "along a (towards a neighbouring C)", "isotope": "53Cr", "quadrupole_coupling_size_MHz": 11.1, "highest_NQR_line_MHz": 5.67}, "Ge": {"Vzz_1e21_V_per_m2": 10.6, "asymmetry": 0.03, "isotope": "73Ge", "quadrupole_coupling_size_MHz": 50.2, "highest_NQR_line_MHz": 8.36}, "C": {"Vzz_1e21_V_per_m2": -3.15, "asymmetry": 0.36}}}, "ground_state": {"method": "r²SCAN", "program": "dft", "energy_above_hull_meV_per_atom": 0, "magnetic_order": "antiferromagnetic"}, "notes_on_the_results": {"notes": ["By Löwdin's projections, Cr's d orbitals hold 5.02 electrons, and dxy + dx²−y² − (dxz + dyz)/2 − dz² is +0.12, with z along the axis of Vzz. These counts move charge from anions to cations, so they compare only between sites with like neighbours, and to about 0.03 electron. A positive imbalance makes Vzz more positive, but uneven p orbitals, which aren't counted, often outweigh it.", "At Y, Ge and C, a coarser mesh of k-points may change the gradient by up to a quarter, or by 0.04 × 10²¹ V/m² where it is small.", "Where the asymmetry is near 1, Vzz's sign and axis say little."]}, "run_times": {"this_property": ["r²SCAN single point with electric field gradients, 2 runs (14 atoms, spin-polarised): 40 s (400 k-points) and 65 s (882 k-points) on 16 vCPUs (AMD EPYC).", "r²SCAN single point (14 atoms, 400 k-points, spin-polarised): 48 s on 16 vCPUs (AMD EPYC).", "Together these used 41 vCPU-minutes."]}}